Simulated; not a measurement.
{"formula": "VMo", "space_group": "Cmmm", "property": "electric field gradients and quadrupole couplings", "method": {"name": "r²SCAN", "program": "dft", "known_error": "In our tests on 74 crystals, 83 quadrupole couplings of various elements lay typically 10% from the measured ones, and within 25% four times in five, though small ones can be far off."}, "notes": ["The gradients are for atoms at rest. Vzz is the tensor's principal value of largest size. A coupling is the size of eQVzz/h, for the isotope's tabulated quadrupole moment Q (Stone, IAEA, INDC(NDS)-0833, 2021)."], "caution": "Some of these results are doubtful; see the notes after them.", "values": {"sites": {"V": {"Vzz_1e21_V_per_m2": -0.52, "asymmetry": 0.27, "Vzz_axis": "along c", "isotope": "51V", "quadrupole_coupling_size_MHz": 0.654, "highest_NQR_line_MHz": 0.139}, "Mo": {"Vzz_1e21_V_per_m2": -2.66, "asymmetry": 1.0, "isotope": "95Mo", "quadrupole_coupling_size_MHz": 1.41, "highest_NQR_line_MHz": 0.374}}}, "structure": {"cell": {"a": 3.071, "b": 4.44, "c": 4.224}, "sites": [["V", "2a", 0, 0, 0], ["Mo", "2c", 0.5, 0, 0.5]], "relaxed_in": "r²SCAN", "starting_structure": "a calculated one from the Materials Project"}, "ground_state": {"method": "r²SCAN", "program": "dft", "energy_above_hull_meV_per_atom": 27, "magnetic_order": "none"}, "notes_on_the_results": {"notes": ["By Löwdin's projections, V's d orbitals hold 3.93 electrons, and dxy + dx²−y² − (dxz + dyz)/2 − dz² is −0.04, with z along the axis of Vzz. These counts move charge from anions to cations, so they compare only between sites with like neighbours, and to about 0.03 electron. A positive imbalance makes Vzz more positive, but uneven p orbitals, which aren't counted, often outweigh it.", "At Mo, a coarser mesh of k-points may change the gradient by up to a quarter, or by 0.04 × 10²¹ V/m² where it is small.", "Where the asymmetry is near 1, Vzz's sign and axis say little.", "The remaining notes are on the crystal's structure and ground state.", "The crystal lies 27 meV per atom above another structure of this formula, one from OQMD in space group Pm-3m."]}, "run_times": {"this_property": ["r²SCAN single point with electric field gradients (2 atoms, 36,288 k-points): 16 s on 16 vCPUs (AMD EPYC).", "r²SCAN single point with electric field gradients (2 atoms, 14,400 k-points): 19 s on 4 vCPUs (AMD EPYC).", "r²SCAN single point (2 atoms, 7,488 k-points): 14 s on 4 vCPUs (AMD EPYC).", "Together these used 6.5 vCPU-minutes."]}}